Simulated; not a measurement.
{"formula": "Mg0.875Ag0.125Te", "space_group": "P6_3mc", "property": "random alloy", "of": {"alloy": "Mg1-xAgxTe", "x": 0.125}, "method": {"name": "r²SCAN+rVV10 on a special quasirandom cell of 64 atoms, at 0 K and without the entropy of mixing", "program": "The DFT code, and icet 4.0 for the arrangement", "known_error": "We have no test on such alloys, and in our tests on eight alloys of two metals, the mixing energy missed the measured or fitted one by 17 meV per atom on average, and by 48 in Cu–Au."}, "notes": ["The cell holds only 4 Ag atoms, so it is a rough stand-in for a random alloy.", "The distances are means over each shared site's 4 nearest atoms.", "The formation energy is relative to hcp Mg, fcc Ag and trigonal Te."], "caution": "Some of these results are doubtful; see the notes after them.", "structure": {"cell": {"a": 4.534, "c": 7.447}, "sites": [[{"Mg": 0.875, "Ag": 0.125}, "2b", "1/3", "2/3", 0], ["Te", "2b", "1/3", "2/3", 0.374]], "relaxed_in": "r²SCAN+rVV10", "starting_structure": "one between the relaxed MgTe and AgTe, both begun in the structure of MgTe, which is a measured one from the Crystallography Open Database"}, "values": {"mixing_energy_meV_per_atom": 32.3, "interaction_parameter_eV_per_shared_site": 0.591, "formation_energy_eV_per_atom": -0.853, "net_spin_moment_μB_per_atom": 0.01, "density_g_per_cm3": 4.07, "volume_Å3_per_atom": 33.14, "volume_above_vegards_law_percent": 0.7, "mean_nearest_neighbour_distances_Å": {"Mg–Te": 2.79, "Ag–Te": 2.76}}, "ground_state": {"method": "r²SCAN+rVV10", "program": "dft", "energy_above_hull_meV_per_atom": 58}, "notes_on_the_results": {"notes": ["The cell has no gap in r²SCAN+rVV10, so HSE06 wasn't run.", "AgTe keeps this space group, but differs much from MgTe in its atoms' places or its cell's shape, and the mixing energy and Vegard's law are taken from that form.", "Among measured and predicted phases the hull is of MgTe (P6_3mc), Ag2Te (P2_1/c) and MgTe2 (Pa-3), and lies 26 meV per atom below those end members.", "The mixing energy takes the end members on the cell's own k-points, and would be 32.3 meV per atom with them on their usual meshes. In our tests on small cells of metals, the k-points left errors of up to 4 meV per atom in the mixing energy.", "Neither end member was found to have moments, and the cell was started with parallel spins on Ag. Another cell, which was started without spin, gave a mixing energy of 32.5 meV per atom, at x = 0.125. No other start was tried, so a lower state may exist.", "The structure is the supercell's average, in MgTe's symmetry, and the atoms lie up to 0.13 Å from its sites. A learned potential took the relaxation's first steps, and DFT finished it."]}, "run_times": {"this_property": ["r²SCAN+rVV10 single point, 3 runs (4 atoms): from 4 s (75 k-points) to 5 s (320 k-points) on 4 vCPUs (Intel Xeon 6975P-C), summing to 14 s.", "r²SCAN+rVV10 relaxation (4 atoms, 75 k-points, 4 steps): 7 s on 4 vCPUs (AMD EPYC 9R45).", "r²SCAN+rVV10 single point with band energies, 2 runs (4 atoms, 75 k-points): 4 s (bands at 3 k-points) and 14 s (bands at 60 k-points) on 4 vCPUs (Intel Xeon).", "r²SCAN+rVV10+SOC single point with band energies (4 atoms, 75 k-points, bands at 9 k-points): 8 s on 4 vCPUs (Intel Xeon 6975P-C).", "r²SCAN+rVV10+SOC single point with band energies (4 atoms, 75 k-points, with a search for the band edges over many further k-points): 5 s on 16 vCPUs (AMD EPYC).", "The learned potential PET-MAD, first guess at the structure, which DFT may not use (4 atoms): 13 s on 4 vCPUs (AMD EPYC).", "r²SCAN+rVV10 single point, 10 runs (4 atoms): from 8 s (500 k-points, light settings) to 21 s (1,024 k-points) on 4 vCPUs (AMD EPYC), summing to 2.0 min.", "r²SCAN+rVV10 single point, 5 runs: from 8 s (8 atoms, 243 k-points, spin-polarised, light settings) to 7.9 min (64 atoms, 4×4×4 k-mesh, spin-polarised) on 16 vCPUs (AMD EPYC), summing to 12 min.", "r²SCAN+rVV10 relaxation, 2 runs (4 atoms, 405 k-points): 10 s (2 steps) and 26 s (9 steps) on 4 vCPUs (AMD EPYC).", "r²SCAN+rVV10 relaxation, 4 runs: from 29 s (4 atoms, 2,304 k-points, 11 steps) to 6.1 min (64 atoms, 3×3×3 k-mesh, spin-polarised, 5 steps) on 16 vCPUs (AMD EPYC), summing to 16 min.", "r²SCAN+rVV10 single point with band energies (4 atoms, 500 k-points, bands at 158 k-points): 12 s on 4 vCPUs (AMD EPYC).", "The learned potential PET-OMat, relaxations of the shaken end members, with the choice of their supercell (64 atoms): 31 s on 4 vCPUs (AMD EPYC).", "icet and the learned potential PET-OMat, search for a special quasirandom structure, and its relaxation to start DFT from (64 atoms): 45 s on 4 vCPUs (AMD EPYC).", "Together these used 7.7 vCPU-hours.", "Of these, the runs added for a random alloy's supercell (methods run: r²SCAN+rVV10, a learned potential) used 7.7 vCPU-hours.", "A calculation may also rest on runs that weren't added for it.", "Its runs, timed or not, include those on its pure end members."]}}